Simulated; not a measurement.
{"material": "In₀.₁₈₇₅Ga₀.₈₁₂₅As/Ge on GaAs(110)", "family": "junctions between semiconductors of different families", "design": {"substrate": "GaAs", "face": "110", "first": "In0.1875Ga0.8125As", "second": "Ge"}, "junction": "In₀.₁₈₇₅Ga₀.₈₁₂₅As/Ge on GaAs(110)", "substrate": "GaAs", "face": "110", "method": "VASP. Each layer is strained to the substrate's lattice and relaxed in r²SCAN+rVV10. Its band edges are HSE06's, plus the shift that spin–orbit coupling gives the valence edge in r²SCAN. A superlattice of the two, relaxed in r²SCAN, lines them up. An alloy's conduction edge is the centre of its lowest unfolded valley. Its valence edge comes from the centre of its cell's three top levels, split again by the standard three-band formula, with its parents' calculated splitting under this strain and the cell's own strength of spin–orbit coupling.", "check_against_measurements": {"summary": "Against 14 measured junctions between families, the barrier for holes missed by 0.38 eV on average and by up to 0.75. Ten have germanium or its tin alloy as one side, six of them from one laboratory, and all ten steps came out too large in size. Only two join a III–V to a II–VI, and both came out about 0.2 eV too small. The other two, with silicon and copper chloride, came out 0.6 eV too small, and silicon-rich layers were left out of these rules after that was seen. Ten were measured on (001), where the offset depends on the interface's make-up, and all were calculated on (110). Barriers for electrons missed by 0.34 on average, their changes were no better than predicting none, and the gaps weren't scored.", "properties": {"barrier for holes": {"bar": "missed, with values 0.38 eV off on average against a bar of 0.34, though its error in a change is 0.17 where predicting no change has 0.49", "least_change_taken_as_resolved": "0.65 eV"}}, "failed": {"barrier for electrons": "an error in a change of 0.34 eV, against a bar of 0.17 and 0.33 for predicting no change"}}, "limits": "The atoms are at rest and the interfaces abrupt. Each layer is taken as coherent and uniform, whether or not it could be grown so. This method's gaps are mostly too small, by up to about 0.3 eV in cubic III–V compounds, 0.5 in cubic II–VI ones and 0.9 in ZnO, so it can close a narrow gap that is really open. Real interfaces between families mix and dope each other, which is left out. Against the centre of the top levels in cells of 256 atoms, in r²SCAN without spin–orbit coupling, an alloy's valence edge was mostly within 0.04 eV, but up to 0.12 too low in alloys of very unlike anions, whose highest, partly localised level lay up to 0.18 above it. The small cell also mixes the valleys, so the conduction edge can lie 0.3 eV above the cell's lowest level, and is then uncertain by about 0.1.", "definition": "A barrier is the step in energy that a carrier meets in passing from the first layer into the second, as the mean of the superlattice's two interfaces. For electrons it is the second layer's conduction edge less the first's, and for holes the first layer's valence edge less the second's.", "barriers_eV": {"HSE06": {"electrons": 0.117, "holes": -0.46}, "HSE06 with spin–orbit coupling": {"electrons": 0.117, "holes": -0.463}}, "alignment_as_calculated": "of type II, with electrons in the first layer and holes in the second, whose edges lie 0.59 eV apart (within the method's error of touching), though its smaller barrier is near enough to zero for the method's error to change the type", "first_layer": {"material": "In0.1875Ga0.8125As", "cell": "one special quasirandom structure of 32 atoms", "unstrained_a_by_Vegards_law_A": 5.733, "mean_strain_in_plane_percent": -1.43, "strain_along_growth_axis_percent": 0.92, "mean_tensile_stress_in_plane_GPa": -2.2, "mean_bond_lengths_A": {"Ga–As": 2.442, "In–As": 2.582}, "band_gap_eV": {"HSE06": 1.149, "HSE06 with spin–orbit coupling": 1.057}, "HSE06_valleys_above_conduction_edge_eV": {"Γ": [0.0], "L": [0.6, 0.6, 0.37, 0.37], "X": [0.82, 0.82, 0.63], "Δ": [0.83, 0.83, 0.64]}, "splitting_of_top_two_valence_bands_from_its_parents_under_this_strain_eV": 0.096, "small_cells_own_highest_level_above_the_valence_edge_eV": 0.011, "structure_before_relaxing": {"cell_A": [[7.992, 0.0, 0.0], [0.0, 11.302, 0.0], [0.0, 0.0, 8.178]], "symbols": ["In", "As", "Ga", "As", "Ga", "As", "Ga", "As", "In", "As", "Ga", "As", "Ga", "As", "Ga", "As", "Ga", "As", "Ga", "As", "Ga", "As", "Ga", "As", "In", "As", "Ga", "As", "Ga", "As", "Ga", "As"], "positions_A": [[0.0, 0.0, 1.022], [0.0, 1.413, 3.067], [1.998, 2.826, 3.067], [1.998, 4.238, 1.022], [0.0, 0.0, 5.111], [0.0, 1.413, 7.156], [1.998, 2.826, 7.156], [1.998, 4.238, 5.111], [0.0, 5.651, 1.022], [0.0, 7.064, 3.067], [1.998, 8.476, 3.067], [1.998, 9.889, 1.022], [0.0, 5.651, 5.111], [0.0, 7.064, 7.156], [1.998, 8.476, 7.156], [1.998, 9.889, 5.111], [3.996, 0.0, 1.022], [3.996, 1.413, 3.067], [5.994, 2.826, 3.067], [5.994, 4.238, 1.022], [3.996, 0.0, 5.111], [3.996, 1.413, 7.156], [5.994, 2.826, 7.156], [5.994, 4.238, 5.111], [3.996, 5.651, 1.022], [3.996, 7.064, 3.067], [5.994, 8.476, 3.067], [5.994, 9.889, 1.022], [3.996, 5.651, 5.111], [3.996, 7.064, 7.156], [5.994, 8.476, 7.156], [5.994, 9.889, 5.111]]}, "structure_after_relaxing": {"cell_A": [[7.992, 0.0, 0.0], [0.0, 11.302, 0.0], [0.0, 0.0, 8.183]], "symbols": ["In", "As", "Ga", "As", "Ga", "As", "Ga", "As", "In", "As", "Ga", "As", "Ga", "As", "Ga", "As", "Ga", "As", "Ga", "As", "Ga", "As", "Ga", "As", "In", "As", "Ga", "As", "Ga", "As", "Ga", "As"], "positions_A": [[-0.0, 0.018, 1.023], [-0.0, 1.46, 3.176], [2.017, 2.808, 3.119], [1.998, 4.054, 1.023], [0.0, 0.017, 5.114], [0.0, 1.46, 7.052], [2.017, 2.808, 7.109], [2.012, 4.254, 5.114], [-0.0, 5.666, 1.023], [-0.0, 7.135, 3.162], [2.011, 8.513, 3.119], [2.083, 9.796, 1.023], [-0.0, 5.666, 5.114], [-0.0, 7.135, 7.067], [2.011, 8.513, 7.11], [1.997, 9.932, 5.114], [3.996, -0.007, 1.023], [3.996, 1.374, 3.081], [5.975, 2.808, 3.119], [5.994, 4.054, 1.023], [3.996, 0.014, 5.114], [3.996, 1.374, 7.147], [5.975, 2.808, 7.109], [5.98, 4.254, 5.114], [3.996, 5.666, 1.023], [3.996, 7.115, 3.174], [5.981, 8.513, 3.119], [5.909, 9.796, 1.023], [3.996, 5.666, 5.114], [3.996, 7.115, 7.054], [5.981, 8.513, 7.11], [5.994, 9.932, 5.114]]}}, "second_layer": {"material": "Ge", "cell": "four atoms", "unstrained_a_by_Vegards_law_A": 5.65, "mean_strain_in_plane_percent": 0.02, "strain_along_growth_axis_percent": 0.04, "mean_tensile_stress_in_plane_GPa": -0.0, "mean_bond_lengths_A": {"Ge–Ge": 2.447}, "band_gap_eV": {"HSE06": 0.806, "HSE06 with spin–orbit coupling": 0.711}, "HSE06_valleys_above_conduction_edge_eV": {"L": [0.0, 0.0, -0.0, -0.0], "Γ": [0.08], "Δ": [0.24, 0.24, 0.24], "X": [0.44, 0.44, 0.44]}, "r2SCAN_splitting_of_top_two_valence_bands_eV": 0.002, "structure_before_relaxing": {"cell_A": [[3.996, 0.0, 0.0], [0.0, 5.651, 0.0], [0.0, 0.0, 3.995]], "symbols": ["Ge", "Ge", "Ge", "Ge"], "positions_A": [[0.0, 0.0, 0.999], [0.0, 1.413, 2.996], [1.998, 2.826, 2.996], [1.998, 4.238, 0.999]]}, "structure_after_relaxing": {"cell_A": [[3.996, 0.0, 0.0], [0.0, 5.651, 0.0], [0.0, 0.0, 3.997]], "symbols": ["Ge", "Ge", "Ge", "Ge"], "positions_A": [[0.0, 0.0, 0.999], [-0.0, 1.413, 2.998], [1.998, 2.826, 2.998], [1.998, 4.238, 0.999]]}}, "superlattice_before_relaxing": {"cell_A": [[7.992, 0.0, 0.0], [0.0, 11.302, 0.0], [0.0, 0.0, 32.353]], "symbols": ["In", "As", "Ga", "As", "Ga", "As", "Ga", "As", "In", "As", "Ga", "As", "Ga", "As", "Ga", "As", "Ga", "As", "Ga", "As", "Ga", "As", "Ga", "As", "In", "As", "Ga", "As", "Ga", "As", "Ga", "As", "In", "As", "Ga", "As", "Ga", "As", "Ga", "As", "In", "As", "Ga", "As", "Ga", "As", "Ga", "As", "Ga", "As", "Ga", "As", "Ga", "As", "Ga", "As", "In", "As", "Ga", "As", "Ga", "As", "Ga", "As", "Ge", "Ge", "Ge", "Ge", "Ge", "Ge", "Ge", "Ge", "Ge", "Ge", "Ge", "Ge", "Ge", "Ge", "Ge", "Ge", "Ge", "Ge", "Ge", "Ge", "Ge", "Ge", "Ge", "Ge", "Ge", "Ge", "Ge", "Ge", "Ge", "Ge", "Ge", "Ge", "Ge", "Ge", "Ge", "Ge", "Ge", "Ge", "Ge", "Ge", "Ge", "Ge", "Ge", "Ge", "Ge", "Ge", "Ge", "Ge", "Ge", "Ge", "Ge", "Ge", "Ge", "Ge", "Ge", "Ge", "Ge", "Ge", "Ge", "Ge", "Ge", "Ge", "Ge", "Ge"], "positions_A": [[-0.0, 0.018, 1.023], [-0.0, 1.46, 3.176], [2.017, 2.808, 3.119], [1.998, 4.054, 1.023], [0.0, 0.017, 5.114], [0.0, 1.46, 7.052], [2.017, 2.808, 7.109], [2.012, 4.254, 5.114], [-0.0, 5.666, 1.023], [7.992, 7.135, 3.162], [2.011, 8.513, 3.119], [2.083, 9.796, 1.023], [7.992, 5.666, 5.114], [7.992, 7.135, 7.067], [2.011, 8.513, 7.11], [1.997, 9.932, 5.114], [3.996, 11.295, 1.023], [3.996, 1.374, 3.081], [5.975, 2.808, 3.119], [5.994, 4.054, 1.023], [3.996, 0.014, 5.114], [3.996, 1.374, 7.147], [5.975, 2.808, 7.109], [5.98, 4.254, 5.114], [3.996, 5.666, 1.023], [3.996, 7.115, 3.174], [5.981, 8.513, 3.119], [5.909, 9.796, 1.023], [3.996, 5.666, 5.114], [3.996, 7.115, 7.054], [5.981, 8.513, 7.11], [5.994, 9.932, 5.114], [-0.0, 0.018, 9.205], [-0.0, 1.46, 11.359], [2.017, 2.808, 11.301], [1.998, 4.054, 9.205], [0.0, 0.017, 13.297], [0.0, 1.46, 15.235], [2.017, 2.808, 15.292], [2.012, 4.254, 13.297], [-0.0, 5.666, 9.205], [7.992, 7.135, 11.344], [2.011, 8.513, 11.301], [2.083, 9.796, 9.205], [7.992, 5.666, 13.297], [7.992, 7.135, 15.249], [2.011, 8.513, 15.292], [1.997, 9.932, 13.297], [3.996, 11.295, 9.205], [3.996, 1.374, 11.264], [5.975, 2.808, 11.301], [5.994, 4.054, 9.205], [3.996, 0.014, 13.297], [3.996, 1.374, 15.33], [5.975, 2.808, 15.292], [5.98, 4.254, 13.297], [3.996, 5.666, 9.205], [3.996, 7.115, 11.356], [5.981, 8.513, 11.301], [5.909, 9.796, 9.205], [3.996, 5.666, 13.297], [3.996, 7.115, 15.237], [5.981, 8.513, 15.292], [5.994, 9.932, 13.297], [0.0, 0.0, 17.364], [0.0, 1.413, 19.363], [1.998, 2.826, 19.363], [1.998, 4.238, 17.364], [0.0, 0.0, 21.361], [0.0, 1.413, 23.36], [1.998, 2.826, 23.36], [1.998, 4.238, 21.361], [0.0, 0.0, 25.358], [0.0, 1.413, 27.357], [1.998, 2.826, 27.357], [1.998, 4.238, 25.358], [0.0, 0.0, 29.355], [0.0, 1.413, 31.353], [1.998, 2.826, 31.353], [1.998, 4.238, 29.355], [0.0, 5.651, 17.364], [0.0, 7.064, 19.363], [1.998, 8.477, 19.363], [1.998, 9.889, 17.364], [0.0, 5.651, 21.361], [0.0, 7.064, 23.36], [1.998, 8.477, 23.36], [1.998, 9.889, 21.361], [0.0, 5.651, 25.358], [0.0, 7.064, 27.357], [1.998, 8.477, 27.357], [1.998, 9.889, 25.358], [0.0, 5.651, 29.355], [0.0, 7.064, 31.353], [1.998, 8.477, 31.353], [1.998, 9.889, 29.355], [3.996, 0.0, 17.364], [3.996, 1.413, 19.363], [5.994, 2.826, 19.363], [5.994, 4.238, 17.364], [3.996, 0.0, 21.361], [3.996, 1.413, 23.36], [5.994, 2.826, 23.36], [5.994, 4.238, 21.361], [3.996, 0.0, 25.358], [3.996, 1.413, 27.357], [5.994, 2.826, 27.357], [5.994, 4.238, 25.358], [3.996, 0.0, 29.355], [3.996, 1.413, 31.353], [5.994, 2.826, 31.353], [5.994, 4.238, 29.355], [3.996, 5.651, 17.364], [3.996, 7.064, 19.363], [5.994, 8.477, 19.363], [5.994, 9.889, 17.364], [3.996, 5.651, 21.361], [3.996, 7.064, 23.36], [5.994, 8.477, 23.36], [5.994, 9.889, 21.361], [3.996, 5.651, 25.358], [3.996, 7.064, 27.357], [5.994, 8.477, 27.357], [5.994, 9.889, 25.358], [3.996, 5.651, 29.355], [3.996, 7.064, 31.353], [5.994, 8.477, 31.353], [5.994, 9.889, 29.355]]}, "superlattice_after_relaxing": {"cell_A": [[7.992, 0.0, 0.0], [0.0, 11.302, 0.0], [0.0, 0.0, 32.353]], "symbols": ["In", "As", "Ga", "As", "Ga", "As", "Ga", "As", "In", "As", "Ga", "As", "Ga", "As", "Ga", "As", "Ga", "As", "Ga", "As", "Ga", "As", "Ga", "As", "In", "As", "Ga", "As", "Ga", "As", "Ga", "As", "In", "As", "Ga", "As", "Ga", "As", "Ga", "As", "In", "As", "Ga", "As", "Ga", "As", "Ga", "As", "Ga", "As", "Ga", "As", "Ga", "As", "Ga", "As", "In", "As", "Ga", "As", "Ga", "As", "Ga", "As", "Ge", "Ge", "Ge", "Ge", "Ge", "Ge", "Ge", "Ge", "Ge", "Ge", "Ge", "Ge", "Ge", "Ge", "Ge", "Ge", "Ge", "Ge", "Ge", "Ge", "Ge", "Ge", "Ge", "Ge", "Ge", "Ge", "Ge", "Ge", "Ge", "Ge", "Ge", "Ge", "Ge", "Ge", "Ge", "Ge", "Ge", "Ge", "Ge", "Ge", "Ge", "Ge", "Ge", "Ge", "Ge", "Ge", "Ge", "Ge", "Ge", "Ge", "Ge", "Ge", "Ge", "Ge", "Ge", "Ge", "Ge", "Ge", "Ge", "Ge", "Ge", "Ge", "Ge", "Ge"], "positions_A": [[-0.0, -0.008, 1.017], [-0.0, 1.355, 3.226], [2.015, 2.701, 3.161], [1.997, 4.008, 1.089], [0.0, -0.083, 5.165], [-0.0, 1.365, 7.103], [2.016, 2.716, 7.137], [2.011, 4.16, 5.145], [-0.0, 5.639, 1.022], [7.992, 7.032, 3.214], [2.012, 8.403, 3.159], [2.081, 9.75, 1.088], [7.992, 5.569, 5.163], [7.992, 7.04, 7.112], [2.012, 8.417, 7.139], [1.999, 9.835, 5.146], [3.996, 11.263, 1.039], [3.996, 1.276, 3.136], [5.977, 2.701, 3.161], [5.995, 4.008, 1.089], [3.996, -0.082, 5.162], [3.996, 1.284, 7.185], [5.976, 2.716, 7.137], [5.98, 4.16, 5.145], [3.996, 5.638, 1.012], [3.996, 7.007, 3.22], [5.98, 8.403, 3.159], [5.911, 9.75, 1.088], [3.996, 5.568, 5.164], [3.996, 7.016, 7.106], [5.98, 8.417, 7.139], [5.993, 9.835, 5.146], [-0.0, -0.071, 9.262], [-0.0, 1.367, 11.426], [2.017, 2.714, 11.31], [1.997, 3.966, 9.227], [-0.0, -0.079, 13.373], [-0.0, 1.39, 15.331], [1.998, 2.82, 15.341], [2.006, 4.162, 13.286], [0.0, 5.58, 9.258], [7.992, 7.06, 11.394], [2.013, 8.433, 11.319], [2.083, 9.707, 9.226], [7.992, 5.567, 13.329], [7.992, 7.02, 15.311], [1.996, 8.457, 15.349], [1.998, 9.829, 13.319], [3.996, 11.202, 9.235], [3.996, 1.279, 11.288], [5.974, 2.714, 11.31], [5.995, 3.966, 9.227], [3.996, -0.079, 13.322], [3.996, 1.392, 15.294], [5.994, 2.82, 15.341], [5.986, 4.162, 13.286], [3.996, 5.578, 9.267], [3.996, 7.032, 11.422], [5.979, 8.433, 11.319], [5.909, 9.707, 9.226], [3.996, 5.57, 13.363], [3.996, 7.031, 15.329], [5.996, 8.457, 15.349], [5.994, 9.829, 13.319], [-0.0, 0.036, 17.367], [0.0, 1.51, 19.322], [1.999, 2.921, 19.328], [1.999, 4.277, 17.295], [0.0, 0.089, 21.314], [0.0, 1.503, 23.309], [1.999, 2.915, 23.334], [1.999, 4.325, 21.332], [0.0, 0.094, 25.304], [0.0, 1.513, 27.29], [1.996, 2.926, 27.345], [1.999, 4.331, 25.334], [0.0, 0.102, 29.272], [0.0, 1.477, 31.264], [2.02, 2.825, 31.303], [2.008, 4.34, 29.358], [-0.0, 5.684, 17.363], [0.0, 7.162, 19.319], [1.999, 8.576, 19.329], [1.996, 9.927, 17.293], [0.0, 5.74, 21.315], [0.0, 7.156, 23.313], [1.998, 8.57, 23.334], [1.998, 9.978, 21.333], [0.0, 5.742, 25.308], [0.0, 7.143, 27.31], [1.995, 8.563, 27.34], [1.996, 9.981, 25.338], [-0.0, 5.749, 29.319], [0.0, 7.167, 31.299], [2.013, 8.542, 31.295], [1.999, 10.005, 29.329], [3.996, 0.035, 17.345], [3.996, 1.506, 19.312], [5.993, 2.921, 19.328], [5.993, 4.277, 17.295], [3.996, 0.089, 21.315], [3.996, 1.5, 23.32], [5.993, 2.915, 23.334], [5.993, 4.325, 21.332], [3.996, 0.094, 25.327], [3.996, 1.517, 27.323], [5.996, 2.926, 27.345], [5.993, 4.331, 25.334], [3.996, 0.101, 29.315], [3.996, 1.389, 31.387], [5.972, 2.825, 31.303], [5.984, 4.34, 29.359], [3.996, 5.685, 17.371], [3.996, 7.162, 19.323], [5.993, 8.576, 19.329], [5.996, 9.927, 17.293], [3.996, 5.74, 21.314], [3.996, 7.156, 23.309], [5.993, 8.57, 23.334], [5.994, 9.978, 21.333], [3.996, 5.744, 25.3], [3.996, 7.157, 27.289], [5.997, 8.563, 27.34], [5.995, 9.981, 25.338], [3.996, 5.754, 29.278], [3.996, 7.139, 31.266], [5.979, 8.542, 31.295], [5.993, 10.005, 29.329]]}, "run_times": ["r²SCAN+rVV10 relaxation of a strained layer in VASP, 2 runs (4 to 32 atoms): 121 to 1,221 s each on 16 vCPUs (AMD EPYC).", "r²SCAN and HSE06 levels of a strained layer in VASP, 2 runs (4 to 32 atoms): 413 to 1,510 s each on 16 vCPUs (AMD EPYC).", "r²SCAN levels of a strained layer, without and with spin–orbit coupling, in VASP, 2 runs (4 to 32 atoms): 45 to 506 s each on 16 vCPUs (AMD EPYC).", "r²SCAN relaxation of the superlattice in VASP (128 atoms): 2,516 s on 60 vCPUs (AMD EPYC)."]}